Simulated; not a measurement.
{"step": "Si3H8* → SiH3SiH2* + SiH3*", "covered_by": "acac*, 5 in the cell, or 3.4 a nm²", "abbreviations": {"acac": "acetylacetonate, C5H7O2"}, "face": "CoSi₂(111)", "about": "Part of a network of reactions for the thermal atomic layer deposition of CoSi2 on itself. The slab was cut from the crystal at rev-vdW-DF2's lattice (a = 5.349 Å), and is 10.7 Å thick, with its lowest 50% of atoms held and Si outermost. In rev-vdW-DF2 it had the lowest surface energy of 18 endings of 9 low-index faces that aren't polar, each in its smallest cell, at chemical potentials midway between those of the film's equilibria with its two neighbouring solids. In rev-vdW-DF2's tests of this slab with Cl, CO and an adatom, a finer k-mesh than the energies' moved an energy of adsorption by up to 0.02 eV (1.6%), a wider cell (where the site was the same) by 0.01 eV (1.2%), and more held layers by 0.09 eV (7.5%), where the percentages are of those energies' mean size.", "method": "Plane-wave PAW DFT in our DFT code. rev-vdW-DF2 made the structures and vibrations, from starts that learned potentials proposed, and r²SCAN+rVV10, optB88-vdW and RPBE are single points on those structures. optB88-vdW is close kin to rev-vdW-DF2, so their agreement shows little. RPBE has no dispersion, so it binds large fragments too weakly, to the slab and to each other. A star marks what is adsorbed. Energies are electronic, with no zero-point energy unless they say so. PET-MAD ran with D3 dispersion. The slab is Co48Si96, with its lowest 72 atoms held, in a cell of 1.49 nm² by 32.5 Å, with a dipole correction. Its k-mesh is 2×2 shifted for structures and 3×3 shifted for energies, which are extrapolated from a Gaussian smearing of 0.2 eV. Each energy had a search for lower electronic states. rev-vdW-DF2's also tested for a magnet, and the other methods have spin only where it found one. In a bond or a structure the slab's atoms are marked (s) and the layer's (l), and z is from the slab's highest atom under the layer alone. Atoms count as bonded within 1.22 times the sum of their covalent radii plus 0.1 Å, and hollows of different stacking aren't told apart. Wavenumbers are with the slab held still, so by the reduced mass the stretch of a bond to one of its atoms is too low, by up to about half where that atom is much the lighter. The layer is held still too, so the stretch of a heavy atom's bond to one of its light atoms can be several times too low. The layer's copies are spectators, and whatever the equation names is added to them. Every structure has that same count, which stay whole on the slab but are arranged anew, and its energy is taken against the layer alone, as its own search arranged it, which needn't be the lowest way. What is added can squeeze the spectators into the rest of a small cell, which can cost more than on a wide face at this coverage. Only a metal atom that is added, bare or in a complex, may bond to spectators, and not if one of its ligands is their like. Any other bond to one counts as another species, and so as another step. Whether such a layer would form, or last at a process's temperature, isn't tested here. Each reactant and product is at its lowest found, in a cell of its own with the whole layer. But Si3H8* was sought by landing the free molecule, so a lower form may lie behind a barrier. A path may pass through such a form, and the values still count from the given one.", "the_layer_alone_in_rev-vdW-DF2": {"copies_by_their_bonds": {"O to 1 Si (×2)": 5}}, "search": "The learned potential PET-MAD began 18 scans and 40 guesses with the bonds half made, tried tops in 64 further arrangements of the spectators, and refined the lowest. DFT tried 1 of its lowest paths, and a lower one may exist. Moves between sites, of the spectators too, are taken to be faster than the step.", "known_errors": ["Against 15 barriers of small molecules on Ru, Rh, Ir and NiAl, derived from measurements (three are those of functionals that match molecular beams, one of them RPBE), the mean absolute error was 0.41 eV (46% of the mean size) in rev-vdW-DF2, 0.50 (55%) in r²SCAN+rVV10, 0.35 (39%) in optB88-vdW and 0.16 (18%) in RPBE. On average rev-vdW-DF2 put the 7 from the gas 0.56 eV (77%) too low, the 5 splittings on the surface 0.29 eV (31%) too low and the 3 recombinations 0.28 eV (22%) too high. In rev-vdW-DF2, 29 differences between them of over 0.2 eV (0.87 on average) were 58% off, and 86% had the right sign. So rev-vdW-DF2 missed our pass mark (0.2 eV and 25%, with differences under 50% off and 85% right in sign). RPBE met it. Trends between faces are barely tested. No measured case had a halogen, a precursor or a large ligand, or was on Mo or a silicide.", "That check is of clean faces. Among spectators only two values were checked, water's binding among O on Ru and CO's barrier to burning among O on Rh (with 0.44 of a layer, against the measured 0.5), and the mean absolute error was 0.18 eV (20% of the mean size) in rev-vdW-DF2, 0.33 (37%) in r²SCAN+rVV10, 0.18 (21%) in optB88-vdW and 0.27 (30%) in RPBE. These are too few for a pass.", "A lower arrangement may exist. A fragment that is no step's reactant has seldom had such a start.", "Of 161 random states and tops on covered faces, a search twice as long from another seed found one lower by over 0.1 eV for 29 (18%), by 1.12 eV at most, and only a higher one for 25. It found one for 1 of the 2 that had none.", "In 14 random cases with no spin in the narrower cells, VASP's r²SCAN+rVV10 gave the saddles' heights over their two ends within 0.008 eV of this program's on average (1.0% of their mean size), and 0.04 eV at worst."], "outcome": "The top is a saddle that was converged on DFT's forces, with a negative curvature along its mode. DFT relaxations from its two sides gave the structures before and after it. Those could stop at 0.05 eV/Å, so either may be a shelf and no true minimum.", "top_above_the_reactants_eV": {"covered": {"rev-vdW-DF2": 1.13, "r²SCAN+rVV10": 1.02, "optB88-vdW": 1.21, "RPBE": 2.18, "range": "1.16 eV, 84% of their mean size (0.19 eV without RPBE)"}, "clean": {"rev-vdW-DF2": 0.76, "r²SCAN+rVV10": 0.73, "optB88-vdW": 0.88, "RPBE": 0.97}}, "top_above_the_free_molecule_eV": {"covered": {"r²SCAN+rVV10": 0.68, "optB88-vdW": 0.7, "RPBE": 2.39, "signs": "agree"}, "clean": {"rev-vdW-DF2": 0.24, "r²SCAN+rVV10": 0.24, "optB88-vdW": 0.26, "RPBE": 1.26}}, "top_above_the_products_eV": {"covered": {"rev-vdW-DF2": 1.57, "r²SCAN+rVV10": 3.54, "optB88-vdW": 0.57, "RPBE": 0.71, "range": "2.97 eV, 186% of their mean size (2.97 eV without RPBE)"}, "clean": {"rev-vdW-DF2": 2.59, "r²SCAN+rVV10": 3.16, "optB88-vdW": 2.3, "RPBE": 2.45}}, "reaction_energy_eV": {"covered": {"r²SCAN+rVV10": -2.52, "optB88-vdW": 0.63, "RPBE": 1.46, "signs": "differ"}, "clean": {"rev-vdW-DF2": -1.83, "r²SCAN+rVV10": -2.43, "optB88-vdW": -1.42, "RPBE": -1.48}}, "rates": {"about": "By transition-state theory, at kT/h over the highest in free energy of the top and the two sides, with no tunnelling, diffusion or count of equivalent paths. Where two fragments meet, a constant is per site, and is to be multiplied by both coverages. The adsorbate's atoms vibrate harmonically on a rigid slab, with imaginary modes and those under 50 cm⁻¹ raised to that, which understates the entropy of what is loosely bound. They leave out the layer's own vibrations and the entropy of its arrangements.", "°C": [200, 300, 400], "forward": {"rev-vdW-DF2_zero_point_change_to_the_top_eV": -0.04, "rev-vdW-DF2_prefactor_over_the_top_at_300_°C_per_s": "1.8e+11", "log10_rate_constant_per_s": {"rev-vdW-DF2": [-0.3, 1.7, 3.1], "r²SCAN+rVV10": [0.9, 2.7, 4.0], "optB88-vdW": [-1.1, 1.0, 2.5], "RPBE": [-11.5, -7.5, -4.7], "range": [12.4, 10.2, 8.7], "range_without_RPBE": [2.0, 1.7, 1.5]}}, "backward": {"rev-vdW-DF2_zero_point_change_to_the_top_eV": -0.06, "rev-vdW-DF2_prefactor_over_the_top_at_300_°C_per_s": "1.4e+14", "log10_rate_constant_per_s": {"rev-vdW-DF2": [-2.1, 0.8, 2.9], "r²SCAN+rVV10": [-23.0, -16.5, -11.9], "optB88-vdW": [8.5, 9.6, 10.3], "RPBE": [7.1, 8.4, 9.3], "range": [31.5, 26.1, 22.2], "range_without_RPBE": [31.5, 26.1, 22.2]}}, "from_the_gas": {"about": "Of an ideal gas that is trapped at every collision, and then either leaves or takes this step, on 15 sites a nm². It assumes a free way to where the path begins, which may be a ready hole in the layer, so the real chance may be orders of magnitude lower.", "collisions_per_site_and_s_at_10_Pa": [8400.0, 7600.0, 7000.0], "log10_chance_per_collision_if_the_way_in_is_free": {"rev-vdW-DF2": [-13.5, -12.0, -10.8], "r²SCAN+rVV10": [-12.4, -11.0, -10.0], "optB88-vdW": [-12.6, -11.2, -10.2], "RPBE": [-30.7, -26.1, -22.9], "range": [18.3, 15.1, 12.9], "range_without_RPBE": [1.1, 1.0, 0.8]}}}, "in_rev-vdW-DF2": {"apart": {"Si3H8*": "it lies clear of the slab", "SiH3SiH2*": "Si to 1 Si", "SiH3*": "Si to 1 Co and 1 Si; H to 1 Co"}, "along_the_path": {"before": {"eV_against_the_top_on_the_structures_mesh": -0.54, "parting_Si5–Si8_Å": 2.38, "bonded": "no bond to the slab"}, "top": {"eV_against_the_top_on_the_structures_mesh": 0.0, "parting_Si5–Si8_Å": 2.89, "bonded": "Si to 1 Co and 1 Si"}, "after": {"eV_against_the_top_on_the_structures_mesh": -0.25, "parting_Si5–Si8_Å": 4.01, "bonded": "Si to 1 Co and 1 Si"}}, "at_the_top": {"bonds_to_the_slab_Å": {"Si8–Si(s)": [2.6], "Si8–Co(s)": [2.82]}, "own_bonds_Å": {"Si1–H2": 1.51, "Si1–H3": 1.5, "Si1–H4": 1.51, "Si1–Si5": 2.36, "Si5–H6": 1.52, "Si5–H7": 1.52, "Si5–Si8": 2.89, "Si8–H9": 1.49, "Si8–H10": 1.48, "Si8–H11": 1.5}, "bader_charge_e": -0.36, "bader_charges_e": {"Si1": 1.69, "Si5": 1.16, "Si8": 2.01}, "work_function_eV": {"the_layer_alone": 2.62, "with_it": 3.61}, "wavenumbers_cm-1": "157i 35 69 75 97 108 147 175 186 284 390 410 416 433 577 621 642 676 720 744 861 892 897 922 927 1968 1987 2074 2085 2086 2099 2145 2179", "to_the_nearest_spectators_Å": ["Si5–H(l) 2.38", "H11–O(l) 2.74", "Si1–H(l) 2.87"], "structure_Å": "Si1 0.00 0.00 6.02; H2 -1.40 -0.03 5.46; H3 -0.17 0.20 7.50; H4 0.49 -1.42 5.87; Si5 1.32 1.57 4.85; H6 0.90 2.81 5.63; H7 2.70 1.33 5.45; Si8 1.53 2.06 2.01; H9 0.51 0.97 1.93; H10 1.03 3.39 2.43; H11 2.95 1.80 2.40; Co(s) 1.39 3.03 -0.64; Si(s) 2.48 1.11 -0.21; H(l) -0.58 2.22 3.58; O(l) 5.22 3.19 1.74; H(l) 1.04 -1.25 3.65"}}, "notes": ["Some of the clean face's values are from a cell of another width.", "In RPBE the reactant lies above the free molecule at this structure, so barriers and rates from that state mean little there."], "doubts": ["Some of these results are doubtful; see the notes after them."], "notes_on_the_results": {"doubts": ["SiH3SiH2*, with the layer, moves an atom of the slab by about 0.95 Å, so it doesn't simply lie on the face as that was cut.", "SiH3SiH2* on the clean face is 0.34 eV higher in rev-vdW-DF2 in the lowest pose found with no bond past the usual limit.", "SiH3*, with the layer, moves an atom of the slab by about 0.96 Å, so it doesn't simply lie on the face as that was cut.", "Past the top one product has yet to bond to the surface. DFT didn't follow the rest of the way, so the barrier may be too low."]}, "run_times": ["a search for a fragment's layers with the learned potential PET-MAD (270 atoms): 12,859 s on 16 vCPUs (AMD EPYC).", "anneals by molecular dynamics, and relaxations with a learned potential, and not DFT (214 atoms): 112 s on one shared H100.", "relaxations with a learned potential, and not DFT (214 atoms): 5 s on one shared H100.", "rev-vdW-DF2 relaxation of a slab in our DFT code, 4 runs (214 atoms): 685 to 832 s each on 16 vCPUs (AMD EPYC).", "rev-vdW-DF2 single point on a slab in our DFT code, with a search for lower electronic states, 2 runs (214 to 225 atoms): 539 to 589 s each on 32 vCPUs (AMD EPYC).", "a search for a fragment's poses with the learned potential PET-MAD (155 atoms): 873 s on 16 vCPUs (AMD EPYC).", "a search for a step's saddles with the learned potential PET-MAD, 2 runs (155 to 225 atoms): 4,178 to 8,011 s each on 16 vCPUs (AMD EPYC).", "a search for a fragment's poses among spectators with the learned potential PET-MAD (225 atoms): 1,490 s on 16 vCPUs (Intel Xeon).", "rev-vdW-DF2 search for a saddle and its ends in our DFT code, with the learned potential PET-MAD choosing the steps (225 atoms): 3,991 s on 16 vCPUs (Intel Xeon).", "r²SCAN+rVV10 single point on a slab in our DFT code, with a search for lower electronic states, 2 runs (214 to 225 atoms): 249 to 324 s each on 32 vCPUs (AMD EPYC).", "optB88-vdW single point on a slab in our DFT code, with a search for lower electronic states, 2 runs (214 to 225 atoms): 76 to 90 s each on 32 vCPUs (AMD EPYC).", "RPBE single point on a slab in our DFT code, with a search for lower electronic states, 2 runs (214 to 225 atoms): 55 to 63 s each on 32 vCPUs (AMD EPYC).", "rev-vdW-DF2 single point on a slab in our DFT code, with a search for lower electronic states (214 atoms): 65 s on 16 vCPUs (AMD EPYC).", "rev-vdW-DF2 force constants of an adsorbate by finite differences in our DFT code, 2 runs (225 atoms): 881 to 1,186 s each on 16 vCPUs (AMD EPYC)."]}